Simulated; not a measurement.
{"formula": "Gd2Hf2O7", "space_group": "Fd-3m", "property": "a calculation that gave no result", "of": {"calculation": "magnetocrystalline anisotropy", "settings": {"functional": "r2SCAN", "self-consistent": true}}, "method": {"name": "magnetocrystalline anisotropy, for the crystal as relaxed in r²SCAN", "program": "dft"}, "notes": ["The remaining notes are on the crystal's structure and ground state.", "The gap in r²SCAN is typically 20 to 30% too narrow, by our tests.", "r²SCAN can choose the wrong magnetic order, or give one to a crystal that really has none."], "structure": {"origin_choice": 2, "cell": {"a": 10.536}, "sites": [["Gd", "16c", 0, 0, 0], ["Hf", "16d", 0.5, 0.5, 0.5], ["O", "8a", 0.125, 0.125, 0.125], ["O", "48f", 0.4139, 0.125, 0.125]], "relaxed_in": "r²SCAN", "starting_structure": "a calculated one from the Materials Project"}, "ground_state": {"method": "r²SCAN", "program": "dft", "energy_above_hull_meV_per_atom": 0, "magnetic_order": "antiferromagnetic"}, "notes_on_the_results": {"notes": ["The anisotropy is not settled, since the spins' response to spin–orbit coupling comes out unstable. An unstable response may be the method's fault, or the calculated collinear order may be no minimum."]}, "run_times": {"this_calculation": ["r²SCAN single point with force-theorem magnetic anisotropy, stopped by an error, 3 runs (22 atoms, 3×3×3 k-mesh, spin-polarised): 23 to 43 s each on 16 vCPUs, summing to 94 s."]}}